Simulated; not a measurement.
{"formula": "AuTeCl7", "space_group": "P-1", "property": "orbital make-up of the electronic states", "method": {"name": "r²SCAN+rVV10, with Löwdin's projections of the states", "program": "our DFT code", "known_error": "In our tests on 61 crystals, our DFT code and VASP agreed within 0.05 eV on a centre and 1 point on a share nine times in ten, but another choice of orbitals often changes a share by 10 to 60% of itself, and typically moves a centre by 0.1 eV, or by 0.3 for an early metal's d and 0.7 for a metal's p."}, "notes": ["Our DFT code projects the states on free atoms' orbitals, made orthogonal by Löwdin's method, and our own script averages over energy, so counts and shares are approximate.", "A shell's centre is the mean energy of the middle 80% of its filled states, over all its element's atoms, and its marks are the means around their 10% and 90% points. Its count includes its share of the bonds, so a formally empty shell has one too.", "Energies are from the valence-band top, and states are counted down to −12 eV, or −17 for Te 5s, Te 5p and Cl 3p. A shell may have gaps between its marks, so its centre is a mean and needn't be a level. Weight in a distant band can pull a mark far out, and the centre too.", "The shares of the highest filled and the lowest empty state are means over any states that are degenerate with them. Those within 0.3 eV can differ, since a flatter band nearby can outweigh that state.", "The rest of the states lies in shells that aren't named, such as most elements' outer s, or in no orbital, as between the atoms. Most metals' empty p shells aren't projected on, so their neighbours' counts and shares take in part of that weight.", "These states are calculated without spin–orbit coupling, which would split Au 5d and Te 5p."], "caution": "The crystal's structure or ground state is in some doubt; see the notes after the results.", "values": {"filled_shells": {"Au 5d": {"electrons_per_atom": 9.0, "centre_eV": -3.87, "lower_mark_eV": -5.6, "upper_mark_eV": -1.2}, "Te 5s": {"electrons_per_atom": 1.9, "centre_eV": -11.06, "lower_mark_eV": -16.3, "upper_mark_eV": -2.6}, "Te 5p": {"electrons_per_atom": 2.7, "centre_eV": null, "lower_mark_eV": null, "upper_mark_eV": -3.0}, "Cl 3p": {"electrons_per_atom": 5.3, "centre_eV": -2.03, "lower_mark_eV": -4.9, "upper_mark_eV": -0.6}}, "shares_within_0.3_eV_of_the_valence_band_top_percent": {"Cl 3p": 86, "Au 5d": 13, "the rest": 1}, "shares_within_0.3_eV_of_the_conduction_band_bottom_percent": {"Cl 3p": 63, "Au 5d": 31, "Te 5p": 1, "the rest": 4}, "shares_of_the_highest_filled_state_percent": {"Cl 3p": 87, "Au 5d": 12}, "shares_of_the_lowest_empty_state_percent": {"Cl 3p": 60, "Au 5d": 32, "Te 5p": 2, "the rest": 5}}, "structure": {"cell": {"a": 7.486, "b": 7.194, "c": 9.544, "alpha": 76.7, "beta": 89.74, "gamma": 89.27}, "sites": [["Au", "2i", 0.0692, 0.265, 0.4681], ["Te", "2i", 0.3165, 0.7176, 0.2284], ["Cl", "2i", 0.0469, 0.155, 0.7138], ["Cl", "2i", 0.0905, 0.3806, 0.2233], ["Cl", "2i", 0.1921, 0.798, 0.9988], ["Cl", "2i", 0.2296, 0.7902, 0.5516], ["Cl", "2i", 0.3681, 0.3236, 0.4838], ["Cl", "2i", 0.424, 0.4098, 0.8514], ["Cl", "2i", 0.4314, 0.0216, 0.2085]], "relaxed_in": "r²SCAN+rVV10", "starting_structure": "a measured one from the Crystallography Open Database"}, "ground_state": {"method": "r²SCAN+rVV10", "program": "our DFT code", "energy_above_hull_meV_per_atom": 0, "magnetic_order": "none"}, "notes_on_the_results": {"notes": ["Part of Te 5p lies far down, among the s bands, which pull its lower mark down to −14.8 eV, and can pull its centre too, which comes out at −5.63 eV, so neither is given as a value.", "The remaining notes are on the crystal's structure and ground state.", "The crystal's relaxation moved far from the starting structure.", "Its cell's b ends 7% shorter than in the measured structure from which it began. The calculation leaves out thermal and zero-point expansion.", "In our tests on crystals of molecules, so narrow a gap in r²SCAN+rVV10 was typically 25 to 40% narrower than HSE06's."]}, "run_times": {"this_property": ["Our DFT code, r²SCAN+rVV10 single point with density of states (18 atoms, 48 k-points, 384-point k-mesh for the density of states): 67 s on 16 vCPUs (AMD EPYC)."]}}